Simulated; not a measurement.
{"material": "amorphous Lu₀.₈Ti₀.₂O₁.₆ on Si", "family": "amorphous insulators on silicon, germanium and other cubic channels", "design": {"channel": "Si", "host": "Lu", "guest": "Ti", "share": 0.2, "nitrogen": 0}, "what": "one periodic stack of amorphous Lu₀.₈Ti₀.₂O₁.₆ and Si(001), with two interfaces", "formula": "Lu36Ti9O88Si88", "method": "A stack is periodic, with two abrupt interfaces on Si(001), and has no native oxide, interlayer, hydrogen or fixed charge. The insulator has just enough extra anions to take the electrons of the faces' cut bonds. The insulator was melted and quenched between the faces by the learned potential PET-MAD, with every mass set to 25 u, under restraints that keep the channel whole, its back bonds free of anions, the anions apart and the film unpolarised. Then r²SCAN relaxed it for up to about eight steps at one k-point, with the channel's inner planes held, and lined up the two sides by the potentials at their atoms. The insulator's edges are medians over 6 cells of the glass alone, which PET-MAD quenched and r²SCAN relaxed. They are from PBE0 with 1/ε∞ of exact exchange, in one snapshot of PET-MAD's zero-point and 300 K vibrations. The channel's edges are HSE06's at r²SCAN's lattice, with the valence edge raised as spin–orbit coupling raises r²SCAN's. The code is our DFT code, but for the channel's lattice and spin–orbit shift and the glass's ε∞, which are VASP's.", "check_against_measurements": {"summary": "This method failed its check, against internal photoemission from one group on 12 channels and photoemission from seven groups on silicon. Between channels, a change in the insulator's conduction edge over the channel's valence edge was 0.68 eV off (root mean square), where 0.5 was allowed and predicting no change gives 0.70. A change of insulator was 0.69 eV off for electrons, against 0.64, and 0.87 for holes, against 0.92. Without silica, both were about twice as far off as predicting no change. Against internal photoemission, the conduction edges of insulators other than silica lay 0.5 eV too low on silicon, on average, and 0.5 eV too high on germanium. Barriers for holes were 0.7 eV too high on average, and Al₂O₃'s and HfO₂'s on silicon 0.9 to 2.3 eV too high. Nine of the alloy channels weren't compared, SiGe among them. The channel's gap, which the barrier for electrons subtracts, is unchecked, as are the density, the permittivity and the bonds.", "properties": {}}, "caveats": ["The potential feels no long-range field, and it sets where the ions near the interface end up, and so the interface's dipole. Melting eight pairs again in r²SCAN moved their mean barriers by up to 0.7 eV, and the standard errors leave that out.", "A stack has a gap if r²SCAN gives it over 0.3 eV at its one k-point. The others are averaged in, and the mean is unsound if they are the majority.", "By our own rule, a cell is partly crystallised if its cations' strongest Bragg peak is over half a perfect crystal's. Glassy ones have 0.15 to 0.4 of it, and some lie between.", "The hybrid's gaps of these glasses can miss those of real films by about 2 eV either way. Silica's is 9.9 eV against a measured 8.9 (Afanas'ev and Stesmans, 2000)."], "against_photoemission": "This very pair wasn't compared. In the check's Lu₂O₃ on Si, the insulator's conduction edge over the channel's valence edge is 0.32 eV below one group's measured value, and the barrier for holes is 0.57 eV above what follows from that group's gap of the insulator. This design may miss by another amount.", "this_stack": {"electron_barrier_ev": 1.57, "hole_barrier_ev": 2.885, "r2scan_gap_at_one_k_point_ev": 1.192}, "mean_of_all_stacks": {"electron_barrier_ev": 1.556, "hole_barrier_ev": 2.899, "percent_with_a_gap": 90.0}, "partly_crystallised": false, "strongest_bragg_peak_of_the_cations": 0.193, "mean_atom_of_the_channel_faces": {"bonds_to_insulator_anions": 2.0, "bonds_to_insulator_cations": 0.0, "bonds_along_the_face": 0.0, "share_with_under_four_bonds": 0.0}, "largest_force_left_ev_angstrom": 0.117, "quench_ps": 14.7, "structure_from_learned_potential": {"lattice_angstrom": [[10.88, 0.0, 0.0], [0.0, 10.88, 0.0], [0.0, 0.0, 30.736]], "sites_fractional": [["Si", 0.9813, 0.97, 0.4453], ["Si", 0.2835, 0.2663, 0.4413], ["Si", 0.0367, 0.526, 0.4471], ["Si", 0.2475, 0.73, 0.4371], ["Si", 0.5164, 0.029, 0.4425], ["Si", 0.7281, 0.2303, 0.4456], ["Si", 0.4897, 0.4785, 0.445], ["Si", 0.764, 0.7712, 0.4426], ["Si", 0.1306, 0.3759, 0.401], ["Si", 0.3808, 0.1276, 0.3956], ["Si", 0.1266, 0.8735, 0.3988], ["Si", 0.3858, 0.6175, 0.3964], ["Si", 0.6281, 0.3723, 0.3994], ["Si", 0.8782, 0.1243, 0.403], ["Si", 0.6246, 0.88, 0.3986], ["Si", 0.8796, 0.6236, 0.4029], ["Si", 0.0003, 0.251, 0.357], ["Si", 0.2501, 0.9998, 0.3545], ["Si", 0.9998, 0.7481, 0.3548], ["Si", 0.2517, 0.498, 0.3538], ["Si", 0.5041, 0.2539, 0.3527], ["Si", 0.7527, 0.0049, 0.355], ["Si", 0.5026, 0.7528, 0.3541], ["Si", 0.754, 0.5004, 0.3564], ["Si", 0.125, 0.125, 0.3097], ["Si", 0.375, 0.375, 0.3097], ["Si", 0.125, 0.625, 0.3097], ["Si", 0.375, 0.875, 0.3097], ["Si", 0.625, 0.125, 0.3097], ["Si", 0.875, 0.375, 0.3097], ["Si", 0.625, 0.625, 0.3097], ["Si", 0.875, 0.875, 0.3097], ["Si", 0.0, 0.0, 0.2655], ["Si", 0.25, 0.25, 0.2655], ["Si", 0.0, 0.5, 0.2655], ["Si", 0.25, 0.75, 0.2655], ["Si", 0.5, 0.0, 0.2655], ["Si", 0.75, 0.25, 0.2655], ["Si", 0.5, 0.5, 0.2655], ["Si", 0.75, 0.75, 0.2655], ["Si", 0.125, 0.375, 0.2212], ["Si", 0.375, 0.125, 0.2212], ["Si", 0.125, 0.875, 0.2212], ["Si", 0.375, 0.625, 0.2212], ["Si", 0.625, 0.375, 0.2212], ["Si", 0.875, 0.125, 0.2212], ["Si", 0.625, 0.875, 0.2212], ["Si", 0.875, 0.625, 0.2212], ["Si", 0.0, 0.25, 0.177], ["Si", 0.25, 0.0, 0.177], ["Si", 0.0, 0.75, 0.177], ["Si", 0.25, 0.5, 0.177], ["Si", 0.5, 0.25, 0.177], ["Si", 0.75, 0.0, 0.177], ["Si", 0.5, 0.75, 0.177], ["Si", 0.75, 0.5, 0.177], ["Si", 0.125, 0.125, 0.1327], ["Si", 0.375, 0.375, 0.1327], ["Si", 0.125, 0.625, 0.1327], ["Si", 0.375, 0.875, 0.1327], ["Si", 0.625, 0.125, 0.1327], ["Si", 0.875, 0.375, 0.1327], ["Si", 0.625, 0.625, 0.1327], ["Si", 0.875, 0.875, 0.1327], ["Si", 0.9966, 0.001, 0.088], ["Si", 0.2542, 0.2458, 0.0864], ["Si", 0.9949, 0.4995, 0.0905], ["Si", 0.2486, 0.756, 0.0886], ["Si", 0.4973, 0.0011, 0.0832], ["Si", 0.7493, 0.2524, 0.0879], ["Si", 0.4985, 0.4981, 0.0887], ["Si", 0.7434, 0.7587, 0.087], ["Si", 0.1158, 0.3702, 0.0477], ["Si", 0.37, 0.1227, 0.0345], ["Si", 0.1231, 0.8802, 0.0432], ["Si", 0.3738, 0.6273, 0.0465], ["Si", 0.6226, 0.3747, 0.0431], ["Si", 0.8715, 0.1255, 0.0431], ["Si", 0.6233, 0.8784, 0.0354], ["Si", 0.8701, 0.6259, 0.0479], ["Si", 0.0148, 0.2324, 0.0004], ["Si", 0.2126, 0.0139, 0.9899], ["Si", 0.0094, 0.7332, 0.0055], ["Si", 0.2175, 0.5204, 0.0095], ["Si", 0.5196, 0.2403, 0.9934], ["Si", 0.7344, 0.034, 0.9924], ["Si", 0.5093, 0.7229, 0.996], ["Si", 0.7286, 0.5265, 0.0023], ["Lu", 0.1871, 0.8967, 0.6219], ["Lu", 0.0509, 0.6348, 0.758], ["O", 0.2983, 0.501, 0.5524], ["O", 0.5919, 0.337, 0.7853], ["O", 0.7958, 0.0214, 0.943], ["O", 0.061, 0.436, 0.7467], ["O", 0.4937, 0.202, 0.5551], ["O", 0.6216, 0.1319, 0.9799], ["O", 0.3247, 0.7702, 0.4807], ["O", 0.8849, 0.6604, 0.8779], ["O", 0.5017, 0.1558, 0.6903], ["O", 0.1431, 0.2028, 0.7818], ["O", 0.1303, 0.7708, 0.8022], ["O", 0.806, 0.9815, 0.8522], ["O", 0.1051, 0.6167, 0.9066], ["O", 0.3753, 0.4986, 0.8848], ["O", 0.6863, 0.7455, 0.8073], ["O", 0.6865, 0.7352, 0.4849], ["Lu", 0.2927, 0.6361, 0.9221], ["Ti", 0.0042, 0.0789, 0.5463], ["Lu", 0.7315, 0.2202, 0.8098], ["O", 0.5392, 0.5071, 0.6034], ["Lu", 0.8089, 0.2641, 0.6377], ["O", 0.8516, 0.3626, 0.7911], ["Lu", 0.8019, 0.8869, 0.6139], ["O", 0.4918, 0.3111, 0.9474], ["O", 0.7585, 0.2906, 0.4922], ["O", 0.7203, 0.3132, 0.5767], ["O", 0.6497, 0.8327, 0.899], ["O", 0.0093, 0.72, 0.695], ["Lu", 0.5174, 0.8019, 0.506], ["O", 0.0365, 0.4442, 0.58], ["Lu", 0.5261, 0.3309, 0.72], ["O", 0.2605, 0.2126, 0.4904], ["Ti", 0.293, 0.9428, 0.8839], ["Lu", 0.669, 0.1059, 0.5601], ["Lu", 0.1755, 0.3567, 0.5319], ["O", 0.7975, 0.8901, 0.6898], ["O", 0.261, 0.7637, 0.8691], ["Lu", 0.6885, 0.5967, 0.6376], ["O", 0.4154, 0.4865, 0.6883], ["O", 0.7141, 0.0822, 0.6298], ["O", 0.4274, 0.6267, 0.806], ["Lu", 0.234, 0.6717, 0.5334], ["O", 0.2209, 0.0369, 0.8416], ["O", 0.9551, 0.289, 0.9562], ["O", 0.3727, 0.7434, 0.6482], ["Lu", 0.4255, 0.6804, 0.7114], ["O", 0.3798, 0.9801, 0.6038], ["O", 0.3697, 0.8342, 0.7545], ["Lu", 0.8464, 0.836, 0.907], ["O", 0.9943, 0.921, 0.6429], ["O", 0.3854, 0.0859, 0.7692], ["O", 0.6095, 0.9114, 0.7471], ["O", 0.449, 0.9872, 0.488], ["Lu", 0.5528, 0.3919, 0.549], ["O", 0.8811, 0.853, 0.775], ["Lu", 0.8752, 0.4028, 0.7227], ["O", 0.4285, 0.8608, 0.832], ["O", 0.7789, 0.0792, 0.7647], ["Lu", 0.1159, 0.1445, 0.7137], ["O", 0.2195, 0.0313, 0.6703], ["Lu", 0.975, 0.4729, 0.9198], ["Ti", 0.4826, 0.8389, 0.6041], ["Lu", 0.8927, 0.3531, 0.5392], ["O", 0.9349, 0.7834, 0.9649], ["O", 0.1711, 0.4983, 0.6525], ["O", 0.6195, 0.6218, 0.9867], ["Lu", 0.0077, 0.6026, 0.6258], ["O", 0.8456, 0.4701, 0.6541], ["O", 0.6955, 0.2102, 0.883], ["Lu", 0.0359, 0.9886, 0.8129], ["O", 0.6191, 0.7948, 0.633], ["O", 0.9751, 0.2512, 0.6833], ["O", 0.5945, 0.0347, 0.8201], ["O", 0.4142, 0.7343, 0.5622], ["Lu", 0.3544, 0.1464, 0.6458], ["O", 0.8489, 0.586, 0.7547], ["Lu", 0.0334, 0.3443, 0.8189], ["O", 0.9546, 0.1634, 0.8377], ["Ti", 0.0586, 0.7042, 0.8593], ["O", 0.1449, 0.6334, 0.4621], ["O", 0.8509, 0.0074, 0.5565], ["O", 0.1171, 0.6278, 0.9932], ["Ti", 0.4777, 0.953, 0.7833], ["O", 0.3759, 0.3809, 0.4537], ["O", 0.1513, 0.0119, 0.5672], ["Lu", 0.6618, 0.3925, 0.9092], ["O", 0.7837, 0.4763, 0.9563], ["Lu", 0.454, 0.4359, 0.822], ["O", 0.0233, 0.227, 0.5177], ["O", 0.1191, 0.1332, 0.9827], ["Lu", 0.812, 0.5469, 0.8245], ["O", 0.3688, 0.2663, 0.8498], ["O", 0.2537, 0.6243, 0.7481], ["O", 0.6163, 0.6291, 0.7025], ["Lu", 0.677, 0.0659, 0.7011], ["O", 0.2255, 0.952, 0.9421], ["O", 0.5875, 0.9155, 0.5601], ["Lu", 0.2976, 0.3377, 0.91], ["O", 0.6267, 0.1216, 0.4598], ["O", 0.24, 0.2702, 0.6811], ["O", 0.5377, 0.5125, 0.4931], ["Lu", 0.3478, 0.557, 0.6204], ["Lu", 0.6131, 0.0235, 0.8909], ["O", 0.852, 0.3871, 0.8772], ["O", 0.4229, 0.026, 0.8995], ["Lu", 0.7368, 0.7373, 0.7382], ["Lu", 0.3337, 0.0917, 0.5402], ["O", 0.6257, 0.5175, 0.8583], ["Ti", 0.7497, 0.9377, 0.7987], ["O", 0.1485, 0.7144, 0.5921], ["O", 0.8736, 0.8681, 0.4541], ["O", 0.0393, 0.0015, 0.4915], ["Ti", 0.9652, 0.881, 0.6997], ["O", 0.018, 0.8674, 0.8703], ["O", 0.2623, 0.4657, 0.9631], ["O", 0.8404, 0.6956, 0.6086], ["O", 0.0104, 0.4677, 0.4943], ["O", 0.3502, 0.3407, 0.7681], ["Lu", 0.1006, 0.314, 0.6292], ["Lu", 0.8864, 0.1807, 0.9], ["Ti", 0.3021, 0.194, 0.8016], ["O", 0.7151, 0.2771, 0.702], ["O", 0.1118, 0.3531, 0.8857], ["O", 0.4345, 0.7422, 0.9513], ["O", 0.954, 0.2099, 0.5941], ["O", 0.2469, 0.2448, 0.5863], ["Lu", 0.2391, 0.4393, 0.7174], ["Lu", 0.559, 0.712, 0.8564], ["O", 0.0482, 0.9783, 0.7393], ["Ti", 0.3052, 0.7446, 0.8005], ["O", 0.0211, 0.5579, 0.8235]]}, "structure_after_r2scan": {"lattice_angstrom": [[10.88, 0.0, 0.0], [0.0, 10.88, 0.0], [0.0, 0.0, 30.736]], "sites_fractional": [["Si", 0.9781, 0.971, 0.4447], ["Si", 0.2809, 0.2738, 0.4412], ["Si", 0.0331, 0.5307, 0.4459], ["Si", 0.2474, 0.7301, 0.4371], ["Si", 0.5073, 0.0314, 0.4413], ["Si", 0.7298, 0.2208, 0.4475], ["Si", 0.4908, 0.4812, 0.4453], ["Si", 0.7588, 0.7759, 0.4434], ["Si", 0.1273, 0.3793, 0.401], ["Si", 0.3754, 0.1328, 0.395], ["Si", 0.1262, 0.8742, 0.3997], ["Si", 0.3863, 0.6186, 0.3966], ["Si", 0.6321, 0.3716, 0.4022], ["Si", 0.8773, 0.1226, 0.4023], ["Si", 0.6195, 0.8812, 0.3986], ["Si", 0.8758, 0.6283, 0.4033], ["Si", 0.9997, 0.2511, 0.3565], ["Si", 0.2488, 0.9998, 0.3543], ["Si", 0.9995, 0.7491, 0.3549], ["Si", 0.2519, 0.4984, 0.3537], ["Si", 0.5062, 0.2558, 0.3534], ["Si", 0.7506, 0.0039, 0.3547], ["Si", 0.5019, 0.7525, 0.3535], ["Si", 0.7539, 0.5002, 0.3567], ["Si", 0.125, 0.125, 0.3097], ["Si", 0.375, 0.375, 0.3097], ["Si", 0.125, 0.625, 0.3097], ["Si", 0.375, 0.875, 0.3097], ["Si", 0.625, 0.125, 0.3097], ["Si", 0.875, 0.375, 0.3097], ["Si", 0.625, 0.625, 0.3097], ["Si", 0.875, 0.875, 0.3097], ["Si", 0.0, 0.0, 0.2655], ["Si", 0.25, 0.25, 0.2655], ["Si", 0.0, 0.5, 0.2655], ["Si", 0.25, 0.75, 0.2655], ["Si", 0.5, 0.0, 0.2655], ["Si", 0.75, 0.25, 0.2655], ["Si", 0.5, 0.5, 0.2655], ["Si", 0.75, 0.75, 0.2655], ["Si", 0.125, 0.375, 0.2212], ["Si", 0.375, 0.125, 0.2212], ["Si", 0.125, 0.875, 0.2212], ["Si", 0.375, 0.625, 0.2212], ["Si", 0.625, 0.375, 0.2212], ["Si", 0.875, 0.125, 0.2212], ["Si", 0.625, 0.875, 0.2212], ["Si", 0.875, 0.625, 0.2212], ["Si", 0.0, 0.25, 0.177], ["Si", 0.25, 0.0, 0.177], ["Si", 0.0, 0.75, 0.177], ["Si", 0.25, 0.5, 0.177], ["Si", 0.5, 0.25, 0.177], ["Si", 0.75, 0.0, 0.177], ["Si", 0.5, 0.75, 0.177], ["Si", 0.75, 0.5, 0.177], ["Si", 0.125, 0.125, 0.1327], ["Si", 0.375, 0.375, 0.1327], ["Si", 0.125, 0.625, 0.1327], ["Si", 0.375, 0.875, 0.1327], ["Si", 0.625, 0.125, 0.1327], ["Si", 0.875, 0.375, 0.1327], ["Si", 0.625, 0.625, 0.1327], ["Si", 0.875, 0.875, 0.1327], ["Si", 0.9994, 0.998, 0.0884], ["Si", 0.2554, 0.2438, 0.0869], ["Si", 0.9973, 0.4967, 0.091], ["Si", 0.253, 0.7511, 0.0876], ["Si", 0.5001, 0.9992, 0.0829], ["Si", 0.7513, 0.2513, 0.0887], ["Si", 0.499, 0.4981, 0.0877], ["Si", 0.7434, 0.758, 0.0873], ["Si", 0.1154, 0.3646, 0.0479], ["Si", 0.3731, 0.1229, 0.0352], ["Si", 0.1256, 0.8757, 0.044], ["Si", 0.3753, 0.6231, 0.0422], ["Si", 0.6267, 0.3733, 0.0437], ["Si", 0.8738, 0.1243, 0.0444], ["Si", 0.6254, 0.8747, 0.0336], ["Si", 0.8729, 0.6255, 0.05], ["Si", 0.0205, 0.2207, 0.0003], ["Si", 0.2216, 0.0064, 0.9925], ["Si", 0.0084, 0.7313, 0.0062], ["Si", 0.2135, 0.5129, 0.0081], ["Si", 0.5225, 0.2413, 0.9943], ["Si", 0.7361, 0.0373, 0.994], ["Si", 0.5181, 0.715, 0.9913], ["Si", 0.738, 0.5227, 0.0045], ["Lu", 0.1875, 0.9172, 0.6252], ["Lu", 0.0412, 0.6567, 0.7614], ["O", 0.3032, 0.5162, 0.5537], ["O", 0.5994, 0.372, 0.785], ["O", 0.8039, 0.0335, 0.9458], ["O", 0.0564, 0.462, 0.7467], ["O", 0.4878, 0.2206, 0.5559], ["O", 0.6189, 0.1286, 0.9786], ["O", 0.3235, 0.7723, 0.4808], ["O", 0.8696, 0.6916, 0.8721], ["O", 0.4966, 0.2069, 0.689], ["O", 0.1591, 0.2345, 0.7786], ["O", 0.1154, 0.7882, 0.8069], ["O", 0.8156, 0.004, 0.8564], ["O", 0.0931, 0.6225, 0.9084], ["O", 0.3781, 0.4999, 0.8876], ["O", 0.6584, 0.7987, 0.809], ["O", 0.6792, 0.7447, 0.4859], ["Lu", 0.2852, 0.6357, 0.923], ["Ti", 0.003, 0.09, 0.5449], ["Lu", 0.7243, 0.2402, 0.8088], ["O", 0.5302, 0.5392, 0.6074], ["Lu", 0.7981, 0.2889, 0.6383], ["O", 0.8566, 0.372, 0.7915], ["Lu", 0.7993, 0.9172, 0.618], ["O", 0.4987, 0.3151, 0.9482], ["O", 0.7652, 0.2557, 0.4975], ["O", 0.7082, 0.3428, 0.5764], ["O", 0.6435, 0.866, 0.9028], ["O", 0.9984, 0.7387, 0.6979], ["Lu", 0.512, 0.8172, 0.5075], ["O", 0.0331, 0.469, 0.5788], ["Lu", 0.5338, 0.381, 0.7181], ["O", 0.2573, 0.223, 0.4907], ["Ti", 0.2979, 0.9551, 0.885], ["Lu", 0.6703, 0.1357, 0.5569], ["Lu", 0.1745, 0.3721, 0.5316], ["O", 0.79, 0.9142, 0.6931], ["O", 0.2596, 0.7624, 0.8706], ["Lu", 0.6815, 0.6269, 0.6399], ["O", 0.4028, 0.531, 0.6878], ["O", 0.7068, 0.1075, 0.6311], ["O", 0.4277, 0.6506, 0.8097], ["Lu", 0.2295, 0.6845, 0.5348], ["O", 0.2082, 0.0324, 0.8464], ["O", 0.9651, 0.273, 0.9548], ["O", 0.3602, 0.7822, 0.6515], ["Lu", 0.419, 0.7199, 0.715], ["O", 0.3745, 0.007, 0.6054], ["O", 0.3515, 0.8603, 0.7627], ["Lu", 0.8426, 0.8536, 0.911], ["O", 0.9926, 0.9438, 0.6467], ["O", 0.4026, 0.1088, 0.7684], ["O", 0.5779, 0.9279, 0.7407], ["O", 0.4369, 0.996, 0.487], ["Lu", 0.5276, 0.4179, 0.5541], ["O", 0.8732, 0.8725, 0.7782], ["Lu", 0.8719, 0.4267, 0.7238], ["O", 0.4204, 0.8844, 0.8404], ["O", 0.7571, 0.0936, 0.7659], ["Lu", 0.1072, 0.1652, 0.714], ["O", 0.2183, 0.0562, 0.6722], ["Lu", 0.998, 0.4571, 0.9247], ["Ti", 0.4793, 0.8687, 0.6043], ["Lu", 0.8885, 0.3659, 0.5405], ["O", 0.9294, 0.7821, 0.9665], ["O", 0.1612, 0.5236, 0.6532], ["O", 0.6287, 0.6122, 0.9837], ["Lu", 0.9988, 0.6254, 0.6268], ["O", 0.8376, 0.4975, 0.6553], ["O", 0.6942, 0.2287, 0.8828], ["Lu", 0.0306, 0.9889, 0.8167], ["O", 0.6125, 0.8246, 0.6351], ["O", 0.9684, 0.2762, 0.6833], ["O", 0.5918, 0.0493, 0.8247], ["O", 0.4058, 0.7576, 0.5646], ["Lu", 0.3484, 0.1768, 0.6462], ["O", 0.8356, 0.6076, 0.7596], ["Lu", 0.0396, 0.3546, 0.8191], ["O", 0.9634, 0.1756, 0.8357], ["Ti", 0.0437, 0.7152, 0.8628], ["O", 0.144, 0.6348, 0.4622], ["O", 0.8493, 0.0259, 0.5589], ["O", 0.1141, 0.6233, 0.9931], ["Ti", 0.4749, 0.9679, 0.7863], ["O", 0.3729, 0.3885, 0.4538], ["O", 0.148, 0.0258, 0.5678], ["Lu", 0.6706, 0.4085, 0.9126], ["O", 0.8029, 0.4706, 0.9603], ["Lu", 0.4634, 0.4653, 0.8247], ["O", 0.0263, 0.2409, 0.5199], ["O", 0.1254, 0.1222, 0.9835], ["Lu", 0.8146, 0.5487, 0.8277], ["O", 0.3755, 0.287, 0.8437], ["O", 0.2472, 0.6495, 0.7526], ["O", 0.6097, 0.6491, 0.7057], ["Lu", 0.6598, 0.0915, 0.7028], ["O", 0.2441, 0.9366, 0.9466], ["O", 0.5777, 0.9408, 0.5595], ["Lu", 0.3088, 0.3268, 0.9082], ["O", 0.6211, 0.1182, 0.4584], ["O", 0.2302, 0.2959, 0.6817], ["O", 0.5388, 0.5146, 0.4936], ["Lu", 0.3363, 0.5965, 0.6232], ["Lu", 0.5958, 0.0539, 0.8963], ["O", 0.8607, 0.3999, 0.8797], ["O", 0.4054, 0.0736, 0.9018], ["Lu", 0.7262, 0.7648, 0.7422], ["Lu", 0.3331, 0.1057, 0.541], ["O", 0.6291, 0.5383, 0.8623], ["Ti", 0.7454, 0.9568, 0.8063], ["O", 0.1511, 0.7308, 0.595], ["O", 0.8704, 0.8706, 0.4556], ["O", 0.0323, 0.0122, 0.491], ["Ti", 0.9582, 0.9014, 0.7031], ["O", 0.0159, 0.88, 0.8773], ["O", 0.242, 0.4547, 0.96], ["O", 0.8345, 0.7251, 0.611], ["O", 0.0012, 0.4726, 0.4927], ["O", 0.3662, 0.3805, 0.7633], ["Lu", 0.0931, 0.3383, 0.6292], ["Lu", 0.885, 0.1804, 0.8972], ["Ti", 0.3219, 0.2364, 0.7915], ["O", 0.7158, 0.3014, 0.7043], ["O", 0.124, 0.3542, 0.8842], ["O", 0.4538, 0.7283, 0.9436], ["O", 0.9419, 0.2387, 0.5948], ["O", 0.2415, 0.2646, 0.587], ["Lu", 0.2328, 0.4681, 0.717], ["Lu", 0.5501, 0.7382, 0.8646], ["O", 0.0438, 0.9986, 0.7418], ["Ti", 0.2943, 0.7587, 0.8064], ["O", 0.0193, 0.5666, 0.8258]]}, "definitions": "The barrier for holes is the channel's valence edge less the insulator's, and that for electrons is the insulator's conduction edge less the channel's. By our own rule, the glass's valence edge passes over one filled level for every 20 anions, which in oxides usually puts it 0.2 to 0.7 eV under the highest, and with nitrogen can put it further. Its conduction edge passes over up to as many empty levels that are spread over fewer than ten atoms.", "run_times": ["r²SCAN and HSE06 on the channel's crystal in our DFT code (8 atoms): 26 s on 16 vCPUs (Intel Xeon).", "melt, quench and vibrations of the glass with PET-MAD, 6 runs (104 atoms): 2,195 to 2,573 s each on 4 vCPUs (AMD EPYC).", "r²SCAN relaxation of the glass in our DFT code, 6 runs (104 atoms): 209 to 984 s each on 16 vCPUs (AMD EPYC, Intel Xeon).", "levels of the glass in our DFT code, once with HSE06 and twice with dielectric-dependent PBE0, 6 runs (104 atoms): 580 to 1,068 s each on 16 vCPUs (AMD EPYC, Intel Xeon).", "melt and quench of the insulator on the channel with PET-MAD, 10 runs (221 atoms): 484 to 1,333 s each on 16 vCPUs (AMD EPYC, Intel Xeon).", "r²SCAN relaxation of the stack in our DFT code, 10 runs (221 atoms): 164 to 284 s each on 16 vCPUs (AMD EPYC)."]}